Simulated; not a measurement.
{"formula": "Sc2Sb", "space_group": "I4/mmm", "property": "a calculation that gave no result", "of": {"calculation": "magnetocrystalline anisotropy", "settings": {"functional": "r2SCAN", "self-consistent": false}}, "method": {"name": "magnetocrystalline anisotropy, for the crystal as relaxed in r²SCAN", "program": "dft"}, "notes": ["The remaining notes are on the crystal's structure and ground state.", "r²SCAN can give a metal moments that are too large, or that the real one lacks, and can choose the wrong order."], "caution": "The crystal's structure or ground state is in some doubt; see the notes after the results.", "structure": {"cell": {"a": 4.232, "c": 15.702}, "sites": [["Sc", "4c", 0, 0.5, 0], ["Sc", "4e", 0, 0, 0.1744], ["Sb", "4e", 0, 0, 0.3615]], "relaxed_in": "r²SCAN", "starting_structure": "a calculated one from the Alexandria database"}, "ground_state": {"method": "r²SCAN", "program": "dft", "energy_above_hull_meV_per_atom": 33, "magnetic_order": "ferromagnetic"}, "notes_on_the_results": {"notes": ["The anisotropy is not settled, since the spins' response to spin–orbit coupling could not be solved.", "The remaining notes are on the crystal's structure and ground state.", "The crystal lies 33 meV per atom above another structure of this formula, a measured one (COD 8100587) in space group P4/nmm."]}, "run_times": {"this_calculation": ["r²SCAN single point with force-theorem magnetic anisotropy, stopped by an error (6 atoms, 486 k-points, spin-polarised): 36 s on 16 vCPUs (Intel Xeon)."]}}